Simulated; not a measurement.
{"formula": "Al2GeO4(OH)2", "space_group": "C2/c", "property": "spin–orbit splittings at the band edges", "method": {"name": "r²SCAN with spin–orbit coupling", "program": "dft", "known_error": "In our tests on 11 semiconductors with no atom heavier than tellurium, r²SCAN's split-off energies were typically 5% under the measured ones (in Carrier and Wei, arXiv:cond-mat/0403409), while its gaps are usually too narrow, and its spin splittings have had only one test against measurement (Sakano et al., arXiv:1205.3005)."}, "notes": ["The bands, and so the gap, were made self-consistent with spin–orbit coupling, with no atom moved.", "The crystal has an inversion, which with time reversal keeps every level twofold, so no band's spins are split.", "Coordinates of k are in the reciprocal axes of the conventional cell.", "The remaining notes are on the crystal's structure and ground state.", "The gap in r²SCAN is typically 20 to 30% too narrow, by our tests."], "values": {"r²SCAN_gap_without_the_coupling_eV": 5.08, "r²SCAN_gap_with_the_coupling_eV": 5.09, "valence_top_at": "near k = (0.14, 0.58, 0.22)", "conduction_bottom_at": "Γ", "valence_spin_splitting_meV": 0, "valence_spin_splitting_coefficient_α_eV_Å": 0, "conduction_spin_splitting_meV": 0, "conduction_spin_splitting_coefficient_α_eV_Å": 0}, "structure": {"cell": {"a": 5.324, "b": 8.405, "c": 8.954, "beta": 102.29}, "sites": [["Al", "8f", 0.0774, 0.134, 0.4139], ["Ge", "4e", 0, 0.778, 0.25], ["O", "8f", 0.0701, 0.0921, 0.91], ["O", "8f", 0.0955, 0.3492, 0.4594], ["O", "8f", 0.2284, 0.1552, 0.2376], ["H", "8f", 0.0664, 0.4039, 0.0505]], "relaxed_in": "r²SCAN", "starting_structure": "a calculated one from the Materials Project"}, "ground_state": {"method": "r²SCAN", "program": "dft", "energy_above_hull_meV_per_atom": 7, "magnetic_order": "none"}, "notes_on_the_results": {"notes": ["Without the coupling, neither edge is a threefold level that lies clear of the other bands, so no split-off energy is given."]}, "run_times": {"this_property": ["r²SCAN+SOC single point with band energies (22 atoms, 48 k-points, with a search for the band edges over many further k-points): 11 s on 16 vCPUs (AMD EPYC)."]}}